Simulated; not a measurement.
{"what": "Modifying a surface, as before an etch: added S, on bare Si(100), with buckled dimers (p(2×2))", "coverage": "1 S atom in the cell, which is 0.8 per nm², or 1/8 for each (1×1) cell of the unreconstructed face", "series": "The coverage changes, through 1, 2, 4, 8, 12 and 16 in the cell.", "method": "Plane-wave PAW DFT in our DFT code, with a smooth cutoff centred on 570 eV, a Γ-centred 3×3 mesh, a dipole correction, and Gaussian smearing of 0.02 eV, extrapolated to zero. Slabs and gases were relaxed in r²SCAN+rVV10. RPBE, rev-vdW-DF2 and HSE06 are single points on the r²SCAN+rVV10 structures and lattice, and of those only rev-vdW-DF2 has dispersion. The cell keeps the untreated lattice, so a modified layer can be strained. Energies have no zero-point, thermal or spin–orbit terms, and none is a barrier. Each slab's energy had a search for lower electronic states, spin-polarised ones included (a lighter one in HSE06). Each gas is the lowest of a few shapes, in each functional's own lowest spin, which needn't be the measured ground state.", "starting_surface": "H₁₆Si₅₆, over 118.2 Å². The slab was cut from the bulk crystal, with 7 atomic layers and an H-capped back. The lowest 2 layers and their H are held. The p(2×2) buckling stands in for the real face's closely related c(4×2).", "search": "Basin hopping with short anneals, on the learned potentials PET-MAD-XS and PET-MAD-S (1.6), which have no spin, tried 4,539 structures, with the added atoms on the surface, in its bonds and beneath it. The lowest structures on like materials were also tried here, first on a learned potential. The surface's own atoms could move, but none was added or lost. A structure didn't count if a molecule had come off, if two like added atoms had bonded, if one lay among the held atoms, or if it stood over 6 Å above the starting top. DFT calculated 2 of them and relaxed 2, with PET-MAD-S choosing the optimiser's steps. The lowest in this cell needn't be the real surface's form, nor one that it can reach.", "known_errors": "This kind's check against measurements passed for structures, and missed for energies and levels. In r²SCAN+rVV10, 25 bond lengths of adatoms on metals, Si and Ge were off by a mean 1.3% (0.03 Å), and the commonest site was right in all 30 layers, though for I on Ni(100) the lowest structure was a rebuilt one, and not the measured overlayer. It overbound H, O, Cl and I on metals by a mean 12% of the bond to the free atom (0.41 eV in 14 cases, against a mark of 8%), and by 28% in the four with a halogen. On those 14, rev-vdW-DF2 erred by 12% and RPBE by 5%. They take the lowest calculated coverage, which can be below the measured one. In r²SCAN+rVV10, eight changes of a work function, ionisation energy or electron affinity were off by a mean 38% (0.51 eV, against a mark of 25%), and 11 of 12 measured signs were right. The largest error was 87% (2.6 eV), for O on diamond, where the search found a rebuilt layer that the real surface needn't have. No binding energy was checked on a semiconductor. Against nine measured enthalpies of reactions among main-group gases, the bare electronic energies were off by a mean 2% (0.16 eV) in r²SCAN+rVV10, 8% in RPBE, 5% in rev-vdW-DF2 and 2% in HSE06. Against four of tungsten's fluorides, which also lack spin–orbit coupling, r²SCAN+rVV10 overbound by a mean 7% (0.9 eV). Removal energies haven't been checked against measurements, and aren't etch rates. They can jump by several eV between coverages, with how well the hole heals. Of about 1,600 whose remaining atoms another calculation also reached, a fifth were over 10% lower with the rest in its lowest known form. RPBE's removal energies can be far below the others'. In one test each on Si, TiN and HfO₂, relaxing the slabs in RPBE at its own volume raised them by 1, 5 and 19% (up to 0.65 eV), which closed under a fifth of that difference. A second search, twice as hard and from another seed, ended over 0.05 eV a cell above or below the first in 3 of 78 plain overlayers, and in 33 of 76 rebuilt layers. Those 33 differed by a median 3% of the mean reaction energy (0.04 eV), and four by over 10%. On the same structures and one k-point, VASP differed from our DFT code by a mean 0.7% in both 173 reaction energies (0.01 eV) and 100 removal energies (0.03 eV).", "lowest_structure_in_r²SCAN+rVV10": "The added atoms lie on the surface, and break none of its back bonds.", "reaction_energies_eV (negative is downhill)": [{"reaction": "1/2 S₂(g) → S(surface)", "mean_from_the_starting_surface": {"r²SCAN+rVV10": -2.55, "RPBE": -2.05, "rev-vdW-DF2": -2.35, "HSE06": -2.45}, "methods_on_its_sign": "they agree"}, {"reaction": "S(g) → S(surface)", "mean_from_the_starting_surface": {"r²SCAN+rVV10": -4.97, "RPBE": -4.39, "rev-vdW-DF2": -4.81, "HSE06": -4.77}, "methods_on_its_sign": "they agree"}, {"reaction": "H₂S(g) → S(surface) + H₂(g)", "mean_from_the_starting_surface": {"r²SCAN+rVV10": -1.73, "RPBE": -1.28, "rev-vdW-DF2": -1.58, "HSE06": -1.5}, "methods_on_its_sign": "they agree"}], "taking_off_an_atom": {"about": "The energy to take one atom of the surface into the gas, alone or with ligands from within 5 Å. PET-MAD-S ranked up to 12 unlike atoms that have enough within that reach, mostly with only their own and the nearest others, and DFT relaxed what the easiest of those left behind. That had no further search, so each value is an upper bound on its reaction's energy in this cell. A lone atom was taken from a modified site. Bonds and moves are net changes, since a like atom can drop into the hole. Only these products were tried.", "from_this_surface": [{"leaves_as": "Si(g)", "its_unpaired_electrons_in_r²SCAN+rVV10": 2, "energy_eV": {"r²SCAN+rVV10": 4.86, "RPBE": 4.27, "rev-vdW-DF2": 4.51, "HSE06": 4.69}, "methods_on_the_sign": "they agree", "bonds_cut": {"Si–Si": 3, "Si–S": 1}, "net_bonds_gained_by_the_rest": {"Si–S": 2}, "atoms_tried": 2, "largest_move_of_the_rest_Å": 2.18}, {"leaves_as": "SiS(g)", "its_unpaired_electrons_in_r²SCAN+rVV10": 0, "energy_eV": {"r²SCAN+rVV10": 4.84, "RPBE": 3.79, "rev-vdW-DF2": 4.2, "HSE06": 4.77}, "methods_on_the_sign": "they agree", "bonds_cut": {"Si–Si": 3, "Si–S": 1}, "its_ligands": "It had 1 of its 1 ligand already.", "atoms_tried": 6, "largest_move_of_the_rest_Å": 0.83}], "from_the_starting_surface": [{"leaves_as": "Si(g)", "its_unpaired_electrons_in_r²SCAN+rVV10": 2, "energy_eV": {"r²SCAN+rVV10": 6.2, "RPBE": 5.56, "rev-vdW-DF2": 5.83, "HSE06": 6.2}, "methods_on_the_sign": "they agree", "bonds_cut": {"Si–Si": 3}, "atoms_tried": 4, "largest_move_of_the_rest_Å": 0.83}]}, "the_modified_layer": {"about": "All in r²SCAN+rVV10, as means over each group. For the surface's own atoms, two numbers are the values before and after the modification. Bonds are judged by distance. A back bond joins two of the starting surface's atoms, other than H and terminal groups, and counts as broken once it's 25% longer or another atom has gone into it. ICOHP (more negative for a stronger covalent bond, and not a bond energy) and the bond order ICOBI come from our DFT code's own, still provisional projection, and compare only between bonds of the same elements. Bader's charges are left out where their basins are in doubt. Löwdin's depend on the projection, and show only trends.", "added_atoms": [{"atoms": "1 S, bonded to 2 Si", "height_over_those_Å": 1.84, "Bader_charge_e": -1.26, "Löwdin_charge_e": -0.22, "S–Si": {"length_Å": 2.169, "ICOHP_eV": -5.8, "ICOBI": 0.93}}], "lowest_and_highest_added_atom_over_the_starting_top_Å": [1.37, 1.37], "mean_distance_to_the_nearest_like_added_atom_Å": {"S": 10.87}, "the_surface's_atoms": [{"atoms": "2 Si, bonded to 1 S of the added atoms", "rise_Å": -0.1, "Bader_charge_e": [-0.01, 0.47], "change_of_Löwdin_charge_e": 0.17, "back_bonds_an_atom": {"before": 3.0, "kept": 3.0}, "kept_back_bonds": {"to": "Si", "length_Å": [2.352, 2.331], "ICOHP_eV": [-5.59, -5.18], "ICOBI": [1.0, 0.873]}}], "broken_back_bonds_in_the_cell": 0}, "levels_eV": {"about": "The edges are the highest filled and lowest empty levels on the mesh, from the vacuum over the top face. The whole slab's are often states of its untreated back, so the upper half's take only levels with a third or more of their weight above about the starting slab's middle, and can jump by 1 eV or more as a level crosses that share. They are a thin slab's, which may be surface states, and aren't the bulk's ionisation energy or electron affinity.", "edges": {"r²SCAN+rVV10": {"before": {"whole_slab": [-5.34, -4.99], "upper_half": [-5.34, -4.99]}, "after": {"whole_slab": [-5.4, -4.87], "upper_half": [-5.4, -4.87]}}, "HSE06": {"before": {"whole_slab": [-5.5, -4.79], "upper_half": [-5.5, -4.79]}, "after": {"whole_slab": [-5.59, -4.69], "upper_half": [-5.59, -4.69]}}}, "rise_of_the_vacuum_level_over_the_held_atoms'_potential": {"r²SCAN+rVV10": 0.05, "RPBE": 0.06, "rev-vdW-DF2": 0.07, "HSE06": 0.07}}, "other_structures": {"others_that_r²SCAN+rVV10_relaxed_to_within_0.01_to_0.2_eV_a_cell": 0}, "structure": {"about": "Relaxed in r²SCAN+rVV10, in Cartesian Å, and without its 48 deepest atoms.", "cell": [[10.872, 0.0, 0.0], [0.0, 10.872, 0.0], [0.0, 0.0, 29.0]], "added": ["S 1.39 1.32 12.60"], "others": ["Si 10.46 8.55 11.25", "Si 5.04 3.13 11.25", "Si 5.89 7.70 11.23", "Si 2.24 0.48 10.76", "Si 0.61 2.11 10.76", "Si 8.86 10.08 10.52", "Si 3.51 4.73 10.52", "Si 7.46 6.13 10.49", "Si 4.24 6.80 9.77", "Si 6.79 9.35 9.77", "Si 6.64 4.07 9.77", "Si 9.52 6.95 9.77", "Si 1.20 9.50 9.77", "Si 4.09 1.52 9.77", "Si 9.55 1.28 9.73", "Si 1.44 4.04 9.72", "Si 2.71 8.14 8.51", "Si 5.45 0.01 8.51", "Si 10.87 5.46 8.49", "Si 8.13 2.72 8.49", "Si 0.01 10.83 8.24", "Si 2.76 2.71 8.24", "Si 5.44 5.43 8.23", "Si 8.16 8.15 8.23"]}, "run_times": ["r²SCAN+rVV10 relaxation of the starting surface in our DFT code, with other functionals' single points (72 atoms): 426 s on 16 vCPUs (AMD EPYC).", "r²SCAN+rVV10 relaxations of a gas in our DFT code, with other functionals' single points, 6 runs (1 to 3 atoms): 29 to 671 s each on 8 vCPUs (AMD EPYC).", "relaxations with the treatment undone, on the learned potential PET-MAD-S (1.6): 48 s on 16 vCPUs (Intel Xeon).", "r²SCAN+rVV10 relaxations of the surfaces that products leave behind, in our DFT code, with other functionals' single points, 2 runs (71 atoms): 1,084 to 6,429 s each on 16 vCPUs (AMD EPYC, Intel Xeon).", "HSE06 single points in our DFT code, from r²SCAN+rVV10's states (71 atoms): 52 s on one H200.", "basin hopping on the learned potentials PET-MAD-XS and PET-MAD-S (1.6), 2 runs (73 atoms): 580 to 669 s each on 16 vCPUs (AMD EPYC).", "r²SCAN+rVV10 relaxations of a coverage's candidates in our DFT code, with other functionals' single points (73 atoms): 559 s on 16 vCPUs (AMD EPYC).", "relaxations with a learned potential, and not DFT (73 atoms): 1 s on one shared H100.", "HSE06 single points in our DFT code, from r²SCAN+rVV10's states (71 atoms): 65 s on one H100."]}